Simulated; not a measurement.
{"formula": "KCrO3Cl", "space_group": "P2_1/c", "property": "lattice thermal conductivity", "of": {"temperature_K": 300}, "method": {"name": "the phonons' Boltzmann equation with three-phonon, four-phonon and isotope scattering, and wave-like tunnelling between branches, on forces from r²SCAN", "program": "The DFT code, phono3py 4.13 and FourPhonon 1.3, with our own scripts for the force constants", "known_error": "In our tests near 300 K, some in PBEsol, crystals that were too anharmonic for this method or had imaginary modes came out at 0.3 to 4 times the measured value."}, "notes": ["An element's sites are numbered in the order in which the structure lists them.", "Wavevectors q are in the reciprocal axes of the conventional cell.", "The remaining notes are on the crystal's structure and ground state.", "In a chromate or an alkali metal's vanadate, the gap in r²SCAN can be too wide, as four were by 15 to 23% in our tests."], "caution": "Some of these results are doubtful; see the notes after them.", "values": {"conductivity_W_per_m_K": null}, "structure": {"cell": {"a": 8.099, "b": 7.273, "c": 7.732, "beta": 93.12}, "sites": [["K", "4e", 0.1737, 0.1433, 0.141], ["Cr", "4e", 0.2214, 0.623, 0.1368], ["Cl", "4e", 0.4485, 0.7193, 0.6533], ["O", "4e", 0.0709, 0.7336, 0.619], ["O", "4e", 0.2089, 0.5026, 0.3087], ["O", "4e", 0.2213, 0.0105, 0.4726]], "relaxed_in": "r²SCAN", "starting_structure": "a measured one from the Crystallography Open Database"}, "ground_state": {"method": "r²SCAN", "program": "dft", "energy_above_hull_meV_per_atom": 9, "magnetic_order": "none"}, "notes_on_the_results": {"notes": ["The conductivity isn't settled, since at 300 K the calculated widths of its phonons are on average 47.5% of their frequencies, counting none as over 100%, and we trust this perturbation theory only up to 8%. Without four-phonon scattering, whose calculated rates are unsure once they are so high, the mean width would be 11.0%. The fitted force constants give no imaginary phonon.", "The solution itself came to 0.64 W/(m K), as a mean over directions. That and the figures below may be far off, and count as no values. In our tests, crystals that were too anharmonic mostly came out at 0.4 to 0.9 times their measured conductivities, but CuI at 4 times. The force constants were fitted to the forces in 70 randomly displaced supercells, with Born charges found by perturbation theory with r²SCAN.", "By direction, the solution came to 0.51 W/(m K) along a, 0.68 along b and 0.73 along c.", "The heat capacity is 1.73 MJ/(m³ K). In displacements as large as classical thermal motion's, the cubic forces are 16% of the harmonic ones. The strongest bonds set that figure, which says little of a loosely held atom. Over all the modes, most of which carry little heat, the phonons' widths are on average 47.5% of their frequencies, and would be 11.0% without four-phonon scattering. Four-phonon collisions make 73% of the scattering of those that carry the heat.", "Half of the heat is carried by phonons below 50 cm⁻¹, and nine tenths below 326, in a spectrum that reaches 1042 and whose widest gap runs from 487 to 971. Half is carried by free paths of over 0.20 nm, in modes that hold 5.0% of the heat capacity. Half is carried by phonons that are faster than 1.1 km/s, and half by those that live longer than 0.23 ps. These medians follow whichever modes still carry the heat, so more scattering can raise them.", "By frequency, in steps of 50 cm⁻¹ from zero, the shares of the heat are 50, 22, 8, 4, 2, 0, 6, 2, 1 and 4%, with 2% above 500. By branch, counted from the lowest at each wavevector, the first 6 carry 15, 14, 14, 3, 2 and 2%, and the other 66 together 49%.", "These are the 8 modes with the largest shares of the heat on this mesh of 245 wavevectors, each with its number of equivalent wavevectors, its frequency, speed and lifetime, and their joint share: branch 3 at q = (0, 0, 1/7), ×2, 23 cm⁻¹, 3.5 km/s, 1.6 ps, 7.5%; branch 1 at q = (0, 0, 1/7), ×2, 9 cm⁻¹, 1.7 km/s, 2.6 ps, 3.0%; branch 3 at q = (1/5, 0, 0), ×2, 24 cm⁻¹, 2.8 km/s, 0.60 ps, 2.6%; branch 1 at q = (1/5, 0, 0), ×2, 7 cm⁻¹, 0.99 km/s, 4.2 ps, 2.4%; branch 2 at q = (0, 1/7, 0), ×2, 15 cm⁻¹, 2.2 km/s, 0.91 ps, 1.9%; branch 2 at q = (0, 0, 1/7), ×2, 12 cm⁻¹, 1.9 km/s, 1.2 ps, 1.7%; branch 2 at q = (0, 1/7, 1/7), ×4, 21 cm⁻¹, 2.3 km/s, 0.40 ps, 1.6%; branch 2 at q = (1/5, 0, 1/7), ×2, 21 cm⁻¹, 2.3 km/s, 0.68 ps, 1.5%. The modes nearest Γ also stand for the longer waves that the mesh misses, so their shares, and those of the lowest frequencies, depend on the mesh. The four-phonon rates are sampled at random, so the lifetime and share of a mode that is scattered mostly that way can be far off.", "It would be 28% higher without four-phonon scattering, the same with one isotope of each element, and the same by relaxation times. Tunnelling between modes gives 95% of it, or 0.61 W/(m K), which is left out of the shares of the heat above. In grains of 100 nm, whose walls scatter every phonon, it is 0.64 W/(m K), or 100% as much. That includes 0.61 W/(m K) of tunnelling, which was calculated again with the walls' scattering added to the modes' widths. Of the heat in those grains, tunnelling aside, half is carried below 51 cm⁻¹ and nine tenths below 326, and the lowest three branches carry 43%. With tunnelling, the conductivity within such a grain is 0.51 W/(m K) along a, 0.68 along b and 0.73 along c. Tunnelling isn't calculated again for the mean values without four-phonon scattering and with one isotope of each element, but is held at 0.61 W/(m K).", "By the fitted force constants, the lowest optical mode at Γ is 34 cm⁻¹, with 51% of its kinetic energy on O (26% on O1 and 14% on O2) and 43% on K; and the lowest mode of the waves that double the cell, at q = (0, 1/2, 0), is 10 cm⁻¹, with 59% of its kinetic energy on O (22% on O1 and 20% on O3) and 32% on K. Under 40 cm⁻¹ the fit can be off by tens of cm⁻¹, and can hide a weak instability. A mode can be low because its atoms are heavy, so these shares needn't show which atom is held most loosely.", "At 300 K its phonons are strongly damped. Heat then also shifts their frequencies, which is left out, and can change the value by a third or more. The widths and the four-phonon share may be too high, and the conductivity too low, since the crystal has stiff bonds, with phonons up to 1042 cm⁻¹, and where such bonds swing, as in a molecular ion, this method can overstate four-phonon scattering.", "In its harmonic spectrum, by frozen waves, a mode at Γ or on the zone's boundary is too soft, beside the calculation's noise, to be sure of its frequency or that it's real."]}, "run_times": {"this_property": ["Drawing of randomly displaced supercells: 3 s on 4 vCPUs (AMD EPYC).", "r²SCAN single point, 74 runs: from 10 s (72 atoms, 4 k-points) to 28 s (120 atoms, 4 k-points) on 16 vCPUs (AMD EPYC), summing to 20 min.", "r²SCAN DFPT permittivity and Born charges with their ground state (24 atoms, 24 k-points, further k-points of its own for the field's response): 20 s on 16 vCPUs (AMD EPYC).", "phono3py and FourPhonon, phonon Boltzmann transport with three-phonon scattering and randomly sampled four-phonon processes, after a fit of force constants to given forces (24 atoms, 245 three-phonon q-points): 11 min on 16 vCPUs (AMD EPYC).", "Together these used 8.3 vCPU-hours."]}}